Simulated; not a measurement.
{"formula": "Ga3AlAs4", "space_group": "P-43m", "property": "a dopant's or impurity's charge states, levels and formation energy", "of": {"defect": "Ni on Ga's site"}, "series": ["Guests on Ga's site in Ga3AlAs4 (P-43m)", "Ni on Ga's site in different crystals"], "results": {"r²SCAN": {"method": {"name": "r²SCAN supercell at one k-point, searched from several starting structures in PBEsol, corrected for its size, and set against HSE06's band edges, with the energies of the states that are stable or nearly so from a larger supercell of 96 atoms at four k-points", "program": "VASP 6.6.1 for the supercells and the alignment of the band edges, and our DFT code for the host's permittivities, gap in HSE06 and competing phases, with our own scripts for the search, the relaxations and the size correction", "known_error": "As it's run here, against 45 measured levels of 3d metals on a site (19 in Si or Ge), this method was 0.21 eV off on average, or 17% of the gap (101% at worst), and mostly too high, where guessing mid-gap is 24% off. Any that it didn't find in the gap (8) count as at its edge. That missed our pass mark, since it often mistook the change from one guest to another. As it's run here, 30 levels of 3d metals were 0.19 eV from measured ones on average, or 22% of their mean depth, and mostly too high. Any that it didn't find in the gap (1) count as at its edge. The tests of the method as it's run here weren't blind: the calculation, and our rules for which values count, were refined after results on those cases had been seen, though nothing was fitted to them. With earlier builds and no larger supercell, a blind test passed our mark on 28 levels of Ti to Cu, nearly all in tetrahedral semiconductors, whose depths were 0.18 eV from measured ones on average (21% of the mean depth), though both in gaps of over 3.5 eV were 0.8 eV too high. Formation energies were checked only for 8 interstitial 3d metals in Si, and were 0.43 eV (16%) from measured ones on average, and mostly too low.", "formation_energies": "They are VASP's, all lowered by 0.02 eV, which is our DFT code's difference from it on single points at a charge of −1, each with its own elements. That is because VASP's PAW files here are lighter."}, "values": {"host_band_gap_in_HSE06_eV": 1.67, "stable_charges": [0, -1, -2], "transition_levels": [{"charges": "0/-1", "above_valence_band_eV": 0.56, "below_conduction_band_eV": 1.11}, {"charges": "-1/-2", "above_valence_band_eV": 1.42, "below_conduction_band_eV": 0.26}], "formation_energy_with_fermi_level_at_valence_band_top_eV": {"+1": 1.78, "0": 1.49, "-1": 2.05, "-2": 3.47, "-3": 5.48}, "formation_energy_with_fermi_level_in_mid_gap_eV": 1.22, "growth_for_these_energies": {"favours_the_defect": "most", "chemical_potentials_from_elements_at_0_K_eV": {"Ni": -0.36, "Ga": -0.67}, "in_equilibrium_with": ["solid NiAs₂ from the Materials Project", "solid Ni₁₁As₈ from the Materials Project", "solid GaAs from the Materials Project"]}, "unpaired_electrons": {"0": 3, "-1": 2, "-2": 1}, "capture_of_a_carrier": {"charge_before": 0, "captures": "electron", "zero_phonon_line_eV": 1.11, "relaxation_energy_eV": 0.16, "mean_phonon_energy_meV": 24, "huang_rhys_factor": 6.6, "classical_barrier_to_nonradiative_capture_eV": 1.45, "emission_peak_if_radiative_eV": 0.95, "emission_width_at_300_K_eV": 0.22}}, "bader_charges": {"method": "Bader's partition of r²SCAN's density in our DFT code, on VASP's structures and spins, in units of e. They are usually much smaller than formal charges.", "by_the_cell's_charge": {"0": {"guest": 0.38, "atom_that_it_replaces": 0.77, "nearest_neighbours": [{"element": "As", "count": 4, "mean_charge": -1.0, "in_the_perfect_crystal": -1.1}]}, "−1": {"guest": 0.39, "atom_that_it_replaces": 0.77, "nearest_neighbours": [{"element": "As", "count": 4, "mean_charge": -1.07, "in_the_perfect_crystal": -1.1}]}, "−2": {"guest": 0.2, "atom_that_it_replaces": 0.77, "nearest_neighbours": [{"element": "As", "count": 4, "mean_charge": -1.08, "in_the_perfect_crystal": -1.1}]}}}, "second_code": {"method": "Our DFT code repeated the stable states in r²SCAN as single points on VASP's structures and spins, with its own PAW files and its own energies of the elements. It then searched each for a lower electronic state, with the spin free and the atoms held. The structures, the band edges, any change in a larger supercell and any hydrogen-like estimate are taken from the first calculation, so those aren't checked.", "levels_above_valence_band": {"(0/−1)": {"VASP_eV": 0.56, "dft_eV": 0.55, "difference_as_percent_of_the_gap": -0.9}, "(−1/−2)": {"VASP_eV": 1.42, "dft_eV": 1.44, "difference_as_percent_of_the_gap": 1.2}}, "formation_energy_from_the_elements_in_mid_gap": {"VASP_eV": 1.54, "dft_eV": 1.52, "difference_as_percent": -1.0}, "search_by_charge": {"0": "It found no state more than 0.05 eV lower.", "−1": "It found no state more than 0.05 eV lower.", "−2": "It found no state more than 0.05 eV lower."}}}, "HSE06": {"method": {"name": "HSE06 supercell at one k-point, with the atoms relaxed from where r²SCAN left them after a search in PBEsol, and corrected for its size, with r²SCAN's changes of energy in a larger supercell of 96 atoms at four k-points", "program": "Our DFT code, after the semilocal runs in VASP 6.6.1, with our own scripts for the search, the relaxations and the size correction", "known_error": "As it's run here, against 45 measured levels of 3d metals on a site (19 in Si or Ge), this method was 0.18 eV off on average, or 16% of the gap (101% at worst), where guessing mid-gap is 24% off. Any that it didn't find in the gap (7) count as at its edge. That missed our pass mark, since it often mistook the change from one guest to another. As it's run here, 30 levels of 3d metals were 0.18 eV from measured ones on average, or 21% of their mean depth. Any that it didn't find in the gap (5) count as at its edge. The tests of the method as it's run here weren't blind: the calculation, and our rules for which values count, were refined after results on those cases had been seen, though nothing was fitted to them."}, "values": {"host_band_gap_eV": 1.67, "stable_charges": [0, -1, -2], "transition_levels": [{"charges": "0/-1", "above_valence_band_eV": 0.2, "below_conduction_band_eV": 1.47}, {"charges": "-1/-2", "above_valence_band_eV": 1.45, "below_conduction_band_eV": 0.23}], "capture_of_a_carrier": {"charge_before": -2, "captures": "hole", "zero_phonon_line_eV": 1.45, "relaxation_energy_eV": 0.17, "mean_phonon_energy_meV": 21, "huang_rhys_factor": 8.1, "classical_barrier_to_nonradiative_capture_eV": 2.37, "emission_peak_if_radiative_eV": 1.27, "emission_width_at_300_K_eV": 0.23}}}, "DD-RSH-CAM": {"method": {"name": "DD-RSH-CAM supercell at one k-point, with the atoms relaxed from where r²SCAN left them after a search in PBEsol, and also from where the other hybrid did, and corrected for its size, with r²SCAN's changes of energy in a larger supercell of 96 atoms at four k-points", "program": "Our DFT code, after the semilocal runs in VASP 6.6.1, with our own scripts for the search, the relaxations and the size correction", "known_error": "As it's run here, against 42 measured levels of 3d metals on a site (19 in Si or Ge), this method was 0.23 eV off on average, or 19% of the gap (89% at worst), where guessing mid-gap is 24% off. Any that it didn't find in the gap (7) count as at its edge. That missed our pass mark, since it often mistook the change from one guest to another. It gave no value for 3 more. As it's run here, 27 levels of 3d metals were 0.44 eV from measured ones on average, or 51% of their mean depth. We count that as a miss. Any that it didn't find in the gap (7) count as at its edge. It gave no value for 3 more, which may be the harder ones. The tests of the method as it's run here weren't blind: the calculation, and our rules for which values count, were refined after results on those cases had been seen, though nothing was fitted to them."}, "values": {"host_band_gap_eV": 1.89, "stable_charges": [0, -1], "transition_levels": [{"charges": "0/-1", "above_valence_band_eV": 0.03, "below_conduction_band_eV": 1.86, "doubt": "Its hole may be widely spread, which in so small a cell makes it too deep"}]}}}, "formation_energy_from_the_elements_in_mid_gap": {"about": "The guest comes from its element at 0 K, and any atom that it replaces returns to its own, so no compound limits their chemical potentials. The Fermi level is in the middle of HSE06's gap, and each method has its own lowest charge there. The elements have r²SCAN's structures and magnetic orders in each method, but for weak moments and moves worth under 0.05 eV, and any change that r²SCAN found in a larger supercell is added in each. Unless it's noted otherwise, the r²SCAN and rev-vdW-DF2 values are VASP's, shifted by our DFT code's difference from it on single points in r²SCAN. The HSE06 value comes from the same code and supercells as its levels, with no dispersion forces. The rev-vdW-DF2 value comes from single points in VASP on r²SCAN's structures and spins, at each charge within 0.5 eV of the lowest in r²SCAN. HSE06's and rev-vdW-DF2's formation energies haven't been checked against measurements. HSE06's value rests on elemental Ni, and a hybrid is poorly suited to a magnetic metal.", "r²SCAN": {"program": "VASP, shifted towards our DFT code", "charge": -1, "energy_eV": 1.52}, "HSE06": {"program": "our DFT code", "charge": -1, "energy_eV": 1.06, "by_charge_with_fermi_level_at_valence_band_top_eV": {"0": 1.7, "−1": 1.9, "−2": 3.35}}, "rev-vdW-DF2": {"program": "VASP, shifted towards our DFT code", "charge": -1, "energy_eV": 1.57}, "agreement": {"on_the_sign": "they agree", "spread_eV": 0.51, "spread_as_percent_of_the_mean_size": 37}}, "explaining_quantities": {"about": "These are for the first supercell, and the charges that came out stable, except those whose energy is only an estimate. Each functional relaxes from the last one's structure, and stops once it's predicted to gain under 8 meV more (16 in r²SCAN, after its first step), so distances may be a few hundredths of an Å off its own minimum, or still the last one's. One k-point can split bonds that should be equal, by as much as 6% for a soft centre in a narrow gap, and so a splitting of that size doesn't show a real distortion. A guest's move off its site may be false too. Orbitals are Kohn–Sham ones at the supercell's one k-point, which misses the band edges, and count from that functional's own valence-band top with no correction for the cell's charge, so they aren't transition levels. The nearest atoms needn't all be bonded.", "host_band_edges_on_r²SCAN's_structure_with_the_mean_potentials_aligned": {"r²SCAN": {"valence_band_top_eV": 0.0, "conduction_band_bottom_eV": 1.28}, "HSE06": {"valence_band_top_eV": -0.18, "conduction_band_bottom_eV": 1.49}}, "host_static_permittivity_in_r²SCAN_principal_values": [12.6, 12.6, 12.6], "r²SCAN": {"moments_and_shares": "within VASP's atomic spheres", "nearest_atoms_of_the_replaced_atom_Å": {"As": [2.46, 2.46, 2.46, 2.46]}, "by_charge": {"0": {"nearest_atoms_Å": {"As": [2.36, 2.36, 2.36, 2.36]}, "guest_off_its_site_Å": 0.01, "largest_move_of_a_host_atom_Å": 0.11, "the_cell's_moment_μB": 3, "moment_on_the_guest_μB": 1.3, "highest_filled_orbital": {"eV": -0.39, "percent_on_the_guest": 17}, "lowest_empty_orbital": {"eV": 0.29, "percent_on_the_guest": 57}}, "-1": {"nearest_atoms_Å": {"As": [2.34, 2.34, 2.38, 2.38]}, "guest_off_its_site_Å": 0.14, "largest_move_of_a_host_atom_Å": 0.16, "the_cell's_moment_μB": 2, "moment_on_the_guest_μB": 1.21, "highest_filled_orbital": {"eV": 0.02, "percent_on_the_guest": 47}, "lowest_empty_orbital": {"eV": 0.88, "percent_on_the_guest": 70}}, "-2": {"nearest_atoms_Å": {"As": [2.32, 2.32, 2.33, 2.33]}, "guest_off_its_site_Å": 0.01, "largest_move_of_a_host_atom_Å": 0.15, "the_cell's_moment_μB": 1, "moment_on_the_guest_μB": 0.75, "highest_filled_orbital": {"eV": 0.77, "percent_on_the_guest": 69}, "lowest_empty_orbital": {"eV": 1.41, "percent_on_the_guest": 75}}}}, "HSE06": {"moments_and_shares": "Hirshfeld's and Voronoi's, in our DFT code", "nearest_atoms_of_the_replaced_atom_Å": {"As": [2.46, 2.46, 2.46, 2.46]}, "by_charge": {"0": {"nearest_atoms_Å": {"As": [2.37, 2.38, 2.38, 2.38]}, "guest_off_its_site_Å": 0.02, "largest_move_of_a_host_atom_Å": 0.1, "the_cell's_moment_μB": 3, "moment_on_the_guest_μB": 1.54, "highest_filled_orbital": {"eV": -0.53, "percent_on_the_guest": 6}, "lowest_empty_orbital": {"eV": 0.71, "percent_on_the_guest": 41}}, "-1": {"nearest_atoms_Å": {"As": [2.38, 2.38, 2.41, 2.42]}, "guest_off_its_site_Å": 0.14, "largest_move_of_a_host_atom_Å": 0.13, "the_cell's_moment_μB": 2, "moment_on_the_guest_μB": 1.5, "highest_filled_orbital": {"eV": -0.37, "percent_on_the_guest": 14}, "lowest_empty_orbital": {"eV": 1.72, "percent_on_the_guest": 59}}, "-2": {"nearest_atoms_Å": {"As": [2.36, 2.36, 2.37, 2.37]}, "guest_off_its_site_Å": 0.01, "largest_move_of_a_host_atom_Å": 0.11, "the_cell's_moment_μB": 1, "moment_on_the_guest_μB": 0.91, "highest_filled_orbital": {"eV": 0.37, "percent_on_the_guest": 40}, "lowest_empty_orbital": {"eV": 2.37, "percent_on_the_guest": 1}}}}, "DD-RSH-CAM": {"moments_and_shares": "Hirshfeld's and Voronoi's, in our DFT code", "nearest_atoms_of_the_replaced_atom_Å": {"As": [2.46, 2.46, 2.46, 2.46]}, "by_charge": {"0": {"nearest_atoms_Å": {"As": [2.46, 2.46, 2.46, 2.52]}, "guest_off_its_site_Å": 0.08, "largest_move_of_a_host_atom_Å": 0.14, "the_cell's_moment_μB": 3, "moment_on_the_guest_μB": 1.93, "highest_filled_orbital": {"eV": -0.54, "percent_on_the_guest": 4}, "lowest_empty_orbital": {"eV": 0.04, "percent_on_the_guest": 8}}, "-1": {"nearest_atoms_Å": {"As": [2.44, 2.44, 2.47, 2.47]}, "guest_off_its_site_Å": 0.12, "largest_move_of_a_host_atom_Å": 0.07, "the_cell's_moment_μB": 2, "moment_on_the_guest_μB": 1.85, "highest_filled_orbital": {"eV": -0.44, "percent_on_the_guest": 5}, "lowest_empty_orbital": {"eV": 2.36, "percent_on_the_guest": 3}}}}}, "structure": {"host": {"relaxed_in": "r²SCAN", "relaxed_by": "our DFT code", "cell": {"a": 5.671}, "sites": [["Ga", "3c", 0, 0.5, 0.5], ["Al", "1a", 0, 0, 0], ["As", "4e", 0.2498, 0.2498, 0.2498]], "starting_structure": "an ordered model of a disordered alloy, made by putting other elements into a structure from the Materials Project or the Crystallography Open Database and relaxing it with the learned potential PET-OMat"}, "defect_in_r²SCAN": {"supercell_vectors_Å": [[-5.671, -5.671, 5.671], [-5.671, 5.671, 5.671], [-5.671, 0.0, -11.342]], "the_16_nearest_atoms_from_the_guest_by_charge_Å": {"0": [["As", 1.36, -1.36, -1.36], ["As", 1.36, 1.36, 1.36], ["As", -1.36, 1.36, -1.37], ["As", -1.36, -1.37, 1.36], ["Ga", -2.81, 2.82, 0.0], ["Ga", -2.81, -0.01, 2.82], ["Al", 0.0, 2.82, 2.81], ["Al", 0.01, -2.82, 2.81], ["Ga", 2.82, 2.82, -0.01], ["Ga", 2.83, 0.0, 2.81], ["Ga", -2.81, -2.82, 0.0], ["Al", 0.0, -2.82, -2.82], ["Al", 0.01, 2.82, -2.82], ["Ga", 2.82, -2.82, -0.01], ["Ga", -2.82, 0.0, -2.83], ["Ga", 2.82, -0.01, -2.83]], "-1": [["As", 1.42, -1.21, -1.41], ["As", -1.42, -1.2, 1.42], ["As", -1.33, 1.46, -1.32], ["As", 1.31, 1.46, 1.34], ["Al", 0.02, -2.66, -2.82], ["Al", -0.04, -2.66, 2.83], ["Ga", 2.82, -2.67, -0.02], ["Ga", -2.82, -2.67, 0.04], ["Ga", -2.81, 0.16, -2.79], ["Ga", 2.8, 0.16, 2.81], ["Ga", 2.79, 2.92, 0.02], ["Ga", 2.85, 0.11, -2.86], ["Ga", -2.8, 2.92, -0.01], ["Al", -0.02, 2.93, -2.79], ["Ga", -2.86, 0.11, 2.87], ["Al", 0.01, 2.93, 2.81]], "-2": [["As", 1.34, -1.31, -1.37], ["As", -1.35, -1.3, 1.36], ["As", -1.36, 1.31, -1.37], ["As", 1.34, 1.31, 1.38], ["Ga", 2.78, 2.77, 0.05], ["Ga", 2.78, -2.77, -0.06], ["Ga", -2.8, 2.77, -0.05], ["Ga", -2.8, -2.77, 0.06], ["Al", -0.04, 2.78, -2.79], ["Al", 0.02, 2.79, 2.8], ["Al", -0.05, -2.79, 2.81], ["Al", 0.04, -2.79, -2.81], ["Ga", 2.81, 0.05, 2.83], ["Ga", 2.82, -0.06, -2.83], ["Ga", -2.82, 0.05, -2.83], ["Ga", -2.84, -0.06, 2.82]]}}}, "notes": {"on all the methods": ["Charges from +3 to −3 were calculated, in a supercell of 48 atoms whose images lie 9.8 Å apart. There, at one mean-value k-point, away from Γ, VASP relaxed 61 defect structures with PBEsol, and then, with r²SCAN, the best at each charge that the defect held. A relaxation stops, often at its first step in the second functional, once it is predicted to gain under 4 meV more in the first or 8 meV in the second (16 after its first step), and that gain is counted. One that runs out of steps may have up to 50 meV left. The size correction (after Kumagai and Oba) uses a static permittivity of 12.6. Of the structures in PBEsol, 28 began from random distortions, at charges of +1, 0, −1, −2 and −3. Where PBEsol left other forms near the best there, the lowest few were relaxed in r²SCAN too. That stage found no clearly lower state that is counted.", "Only the nearest neighbours are listed, so longer bonds may be left out.", "Every value leaves out spin–orbit coupling, which in r²SCAN narrows the host's gap by 0.10 eV (8%).", "The host was relaxed with its symmetry kept. On a coarser k-mesh that both codes took, VASP's gap with the supercell's PAW files differs from our DFT code's in HSE06 by −0.017 eV (−1.0%), and in DD-RSH-CAM by −0.084 eV (−4.5%). The conduction-band bottom is set by our DFT code's gap, so depths below it from VASP's cells would change by as much against VASP's own.", "DD-RSH-CAM's share of exact exchange comes from the electronic permittivity in r²SCAN, and wasn't made self-consistent. Fitted to the screening in the random-phase approximation on r²SCAN's bands, its inverse range is 1.20 Å⁻¹.", "The search can still miss a lower structure. In 91 settled defects of a random sample, twelve further random starting structures at each charge that they held lowered the least energy at some Fermi level by over 0.1 eV in 11, in r²SCAN's first supercell. The median of those falls was 0.4 eV (17% of the gap), and the largest 1.9 eV. Counting unstable charges too, 27 of 424 states fell by over 0.1 eV. This record's values include no such further random structures.", "To scale any error here, 0.1 eV is 6% of this crystal's gap in HSE06. The tests and other runs of ours that the methods' notes cite mostly used earlier builds of the programs."], "on r²SCAN": ["Aligned by the mean electrostatic potential, HSE06's valence-band top lies 0.18 eV below r²SCAN's, and its conduction-band bottom 0.21 eV above r²SCAN's, whose gap is 1.28 eV with the supercell's settings. Unless it is said below, a deep level stays put while those edges move, so its depth changes by that edge's shift.", "With r²SCAN, VASP also relaxed the states that are stable or nearly so in a larger supercell, of 96 atoms whose images lie 13.9 Å apart, and corrected them likewise. That changed their energies by −0.20 eV at 0, −0.06 eV at −1 and −0.05 eV at −2. In that cell they and the perfect crystal were last relaxed with four k-points in place of one, which by itself changed their energies by up to 0.06 eV. One more state was run in that cell, but at a charge of +1, a carrier that was held in the first cell didn't stay localised there by our test, which can be too strict, so its energy is less sure. The results include those changes, while the structures and the relaxation that follows a capture are the first cell's. Any other charge takes the change of the nearest one that was repeated. Counting from the valence-band top, the first cell alone gave (0/−1) at 0.42 eV; (−1/−2) at 1.40 eV. A still larger cell might move (0/−1) by up to as much again, either way.", "No positive state was found to be stable in the gap (though the crossing (+1/0) lies only 0.29 eV inside the valence band).", "At a charge of −1, with two unpaired electrons and 76% of the atoms' spin on one Ni, it has 4 As at 2.34 to 2.38 Å, where Ga had 4 As at 2.46 Å. At a charge of −2, with one unpaired electron and 85% of the atoms' spin on one Ni, it has 4 As at 2.33 Å, where Ga had 4 As at 2.46 Å. At a charge of 0, with three unpaired electrons and 60% of the atoms' spin on one Ni, it has 4 As at 2.36 Å, where Ga had 4 As at 2.46 Å.", "These energies put the crystal 3 meV per atom above its competing phases of other formulas, which is within the functional's error, so it is taken as level with them, which narrows the chemical potentials' range or fixes them.", "At a charge of 0 the defect can capture an electron from the conduction-band bottom, which frees 1.11 eV. The atoms then move, by 2.1 amu^½ Å in mass-weighted distance, and give 0.16 eV to phonons, so the emission peaks at 0.95 eV. Of that relaxation, 0.03 eV is the correction for the cell's size, mostly for the ions' polarisation beyond it. The motion and its forces are only those within the cell. By the forces that set off that motion, the phonons' mean energy is 24 meV, and so the Huang–Rhys factor is 6.6. That makes the band 0.14 eV wide at half its height in the cold, and 0.22 eV at 300 K. The two states' parabolas cross 1.5 eV up, which is the classical barrier to capture without light. Any error in HSE06's gap passes into these energies. Stiff modes rule the phonons' mean energy, so the Huang–Rhys factor is a lower bound. This isn't the light of a transition within Ni's own d or f shells, which wasn't calculated. In our tests of an earlier version of this method in GaN, emission peaks were 0.15 to 0.9 eV too low, or 4 to 26% of its gap. This capture's relaxation rests on one k-point in the first supercell, and has no usable check on more. ", "Where Ni has a partly filled d or f shell, its levels are less sure, since r²SCAN misplaces such a shell. That near the conduction-band bottom, and at so high a charge, (−1/−2) may not lie in the gap at all, given the error of the correction for the cell's size.", "These numbers aren't settled, and are only for information. With the Fermi level at the valence-band top, the formation energy came out at 3.39 eV at a charge of +3.", "At a charge of +2, where it isn't stable, the last carriers may be the band's own, which only so small a cell holds near the defect.", "The chemical potentials rest on energies at 0 K in r²SCAN, by our DFT code, of the elements, the host and any competing phases, each relaxed within its symmetry and searched for lower magnetic states in small cells. Those phases were picked from lists of known and predicted crystals by earlier calculations and learned potentials' estimates, so one may have been missed. Unmeasured cells that seem to be only the host with a little of the guest weren't counted."], "on HSE06": ["Our DFT code then relaxed the perfect cell and seven of the defect's structures in HSE06, on the same lattice. The perfect cell's atoms hardly moved. The valence-band top and the gap of 1.67 eV are HSE06's by our DFT code for the crystal's own cell, whose atoms were relaxed likewise, but on a k-mesh and with its symmetry kept. That hardly changed the gap.", "At each structure's end our DFT code searched for a lower electronic state, with the net spin free. The atoms were held in that search, so it can miss a state that is lower only once they have moved. For the states that count it found none more than 0.03 eV lower.", "With r²SCAN, VASP also relaxed the states that are stable or nearly so in a larger supercell, of 96 atoms whose images lie 13.9 Å apart, and corrected them likewise. That changed their energies by −0.20 eV at 0, −0.06 eV at −1 and −0.05 eV at −2. In that cell they and the perfect crystal were last relaxed with four k-points in place of one, which by itself changed their energies by up to 0.06 eV. One more state was run in that cell, but at a charge of +1, a carrier that was held in the first cell didn't stay localised there by our test, which can be too strict, so its energy is less sure. HSE06 wasn't run in that cell, and its energies at those charges are given the same changes. A still larger cell might move a level by up to as much again, either way. Any other charge takes the change of the nearest one that was repeated.", "As the Fermi level rises through the gap, the defect's charge goes from 0 to −1, then −2. (0/−1) lies 0.20 eV above the valence-band top and 1.47 eV below the conduction-band bottom. (−1/−2) lies 1.45 eV above the valence-band top and 0.23 eV below the conduction-band bottom. No positive state was found to be stable in the gap.", "Counting from the valence-band top, the study from r²SCAN's energies, in the same gap, has (0/−1) at 0.56 eV; (−1/−2) at 1.42 eV.", "At a charge of −1, with two unpaired electrons and 75% of the atoms' spin on one Ni, it has 4 As at 2.38 to 2.42 Å, where Ga had 4 As at 2.46 Å. At a charge of 0, with three unpaired electrons and 51% of the atoms' spin on one Ni, it has 4 As at 2.38 Å, where Ga had 4 As at 2.46 Å. At a charge of −2, with one unpaired electron and 88% of the atoms' spin on one Ni, it has 4 As at 2.36 Å, where Ga had 4 As at 2.46 Å.", "The defect's own relaxation in HSE06 gained 0.01 eV at +3, 0.02 eV at +2, 0.02 eV at +1, 0.01 eV at 0, 0.05 eV at −1, 0.05 eV at −2 and 0.00 eV at −3.", "At a charge of −2 the defect can capture a hole from the valence-band top, which frees 1.45 eV. The atoms then move, by 2.4 amu^½ Å in mass-weighted distance, and give 0.17 eV to phonons, so the emission peaks at 1.27 eV. Of that relaxation, 0.03 eV is the correction for the cell's size, mostly for the ions' polarisation beyond it. The motion and its forces are only those within the cell. By the forces that set off that motion, the phonons' mean energy is 21 meV, and so the Huang–Rhys factor is 8.1. That makes the band 0.14 eV wide at half its height in the cold, and 0.23 eV at 300 K. The two states' parabolas cross 2.4 eV up, which is the classical barrier to capture without light. Any error in HSE06's gap passes into these energies. Stiff modes rule the phonons' mean energy, so the Huang–Rhys factor is a lower bound. This isn't the light of a transition within Ni's own d or f shells, which wasn't calculated. This hybrid's light, as it's calculated here, wasn't checked against measurement. This capture's relaxation rests on one k-point in the first supercell, and has no usable check on more. ", "Where Ni has a partly filled d or f shell, its levels are less sure, since its starting structures and spins come from semilocal functionals, and a hybrid too can misplace such a shell. That near the conduction-band bottom, and at so high a charge, (−1/−2) may not lie in the gap at all, given the error of the correction for the cell's size."], "on DD-RSH-CAM": ["Our DFT code then relaxed the perfect cell and eight of the defect's structures in DD-RSH-CAM, on the same lattice. The perfect cell's atoms moved by up to 0.01 Å, which gained 0.01 eV, and the defect's structures were given the same moves beforehand. The valence-band top and the gap of 1.89 eV are DD-RSH-CAM's by our DFT code for the crystal's own cell, whose atoms were relaxed likewise, but on a k-mesh and with its symmetry kept. That widened the gap by 0.01 eV. DD-RSH-CAM's share of exact exchange falls from 100% at short range to 9% at long range, which is the inverse of the crystal's electronic permittivity, and is half way between at 0.4 Å.", "A carrier is widely spread in the hybrid. In so small a cell such a hole's exchange with itself and the size correction tend to make its level too deep, and it may really be shallow.", "At each structure's end our DFT code searched for a lower electronic state, with the net spin free. The atoms were held in that search, so it can miss a state that is lower only once they have moved. At a charge of +3 it found a state 1.79 eV lower, with a net moment of 0.0 μB, which isn't counted, since a carrier is in a band or a wide orbital there, which gains too much by exchange with itself in so small a cell. At a charge of +2 it found a state 0.03 eV lower, with a net moment of 1.0 μB, which isn't counted, since its own run didn't stay in it. At a charge of −3 that search didn't finish.", "At a charge of 0 the defect was also relaxed from the structure and spin that it has in HSE06, which gave no clearly lower state that it holds tightly.", "With r²SCAN, VASP also relaxed the states that are stable or nearly so in a larger supercell, of 96 atoms whose images lie 13.9 Å apart, and corrected them likewise. That changed their energies by −0.20 eV at 0, −0.06 eV at −1 and −0.05 eV at −2. In that cell they and the perfect crystal were last relaxed with four k-points in place of one, which by itself changed their energies by up to 0.06 eV. One more state was run in that cell, but at a charge of +1, a carrier that was held in the first cell didn't stay localised there by our test, which can be too strict, so its energy is less sure. DD-RSH-CAM wasn't run in that cell, and its energies at those charges are given the same changes. A still larger cell might move a level by up to as much again, either way. Any other charge takes the change of the nearest one that was repeated.", "As the Fermi level rises through the gap, the defect's charge goes from 0 to −1. (0/−1) lies 0.03 eV above the valence-band top and 1.86 eV below the conduction-band bottom. No positive state was found to be stable in the gap (though the crossing (+1/0) lies only 0.42 eV inside the valence band).", "Counting from the valence-band top, the study from r²SCAN's energies, in HSE06's gap of 1.7 eV, has (0/−1) at 0.56 eV; (−1/−2) at 1.42 eV. That puts (0/−1) 1.11 eV and (−1/−2) 0.26 eV below HSE06's conduction-band bottom.", "At a charge of −1, with two unpaired electrons and 92% of the atoms' spin on one Ni, it has 4 As at 2.44 to 2.47 Å, where Ga had 4 As at 2.46 Å. At a charge of 0, with three unpaired electrons and 64% of the atoms' spin on one Ni, it has 4 As at 2.46 to 2.52 Å, where Ga had 4 As at 2.46 Å.", "The defect's own relaxation in DD-RSH-CAM gained 0.23 eV at +3, 0.54 eV at +2, 0.46 eV at +1, 0.29 eV at 0, 0.21 eV at −1, 0.13 eV at −2 and 0.01 eV at −3. At a charge of 0 a carrier has a wide orbital, which in so small a cell gains up to 0.17 eV too much by exchange with itself, so it may be bound that much less.", "Where Ni has a partly filled d or f shell, its levels are less sure, since its starting structures and spins come from semilocal functionals, and a hybrid too can misplace such a shell."]}, "run_times": ["HSE06 single point, with a search for lower states, in our DFT code, 2 runs (48 atoms): 184 to 429 s each on 8 vCPUs (AMD EPYC).", "HSE06 relaxation, with a search for lower states, in our DFT code, 9 runs (48 atoms): 74 to 1,326 s each on 8 vCPUs (AMD EPYC).", "HSE06 band edges of the host in our DFT code, 2 runs (8 atoms): 12 s each on 16 vCPUs (AMD EPYC).", "HSE06 relaxation of the host's own cell in our DFT code (8 atoms): 14 s on 8 vCPUs (AMD EPYC).", "DD-RSH-CAM single point, with a search for lower states, in our DFT code (48 atoms): 190 s on 8 vCPUs (AMD EPYC).", "DD-RSH-CAM relaxation, with a search for lower states, in our DFT code, 9 runs (48 atoms): 203 to 4,512 s each on 8 vCPUs (AMD EPYC, Intel Xeon).", "DD-RSH-CAM band edges of the host in our DFT code, 2 runs (8 atoms): 10 to 16 s each on 16 vCPUs (AMD EPYC, Intel Xeon).", "DD-RSH-CAM relaxation of the host's own cell in our DFT code (8 atoms): 29 s on 8 vCPUs (Intel Xeon).", "HSE06 single point of a reference in our DFT code, 2 runs (1 to 4 atoms): 24 to 94 s each on 8 vCPUs (AMD EPYC).", "r²SCAN single point, with a search for lower states, in our DFT code, 4 runs (48 atoms): 32 to 263 s each on 8 vCPUs (AMD EPYC, Intel Xeon).", "r²SCAN single point of a reference in our DFT code, 2 runs (1 to 4 atoms): 4 to 5 s each on 8 vCPUs (AMD EPYC)."]}